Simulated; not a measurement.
{"material": "amorphous Al₃₁Ta₂₆Hf₂₃La₂₀ oxide", "nominal_atomic_percent": {"Al": 10.78, "Hf": 8.0, "La": 6.96, "O": 65.22, "Ta": 9.04}, "how_its_cells_were_made": "The learned potential PET-MAD-S 1.6 cooled 6 melts of about 100 atoms (starting temperature 4200 to 4500 K) at 92 to 99 K/ps, with its pressure corrected to DFT's, to 45% of their starting temperature, and then to 300 K in a few ps. VASP, in r²SCAN+rVV10 without spin, then relaxed each glass's atoms and volume at 0 K. Springs kept the hot anions from pairing. So fast a quench leaves more disorder than a real glass has, and the composition may really crystallise or unmix.", "cell": "Number 3 of 5. One cell's values scatter about the glass's.", "atoms_in_the_cell": {"Al": 11, "Hf": 8, "La": 6, "O": 64, "Ta": 9}, "structure": {"method": "A learned potential's quench, last relaxed in r²SCAN+rVV10 by our DFT code.", "cubic_cell_side_angstrom": 10.821, "positions_angstrom": {"Al": [[8.31, 3.37, 10.71], [3.75, 3.5, 4.98], [3.51, 9.36, 7.96], [5.03, 3.81, 7.62], [1.53, 8.16, 5.27], [5.36, 1.0, 3.97], [3.37, 6.25, 3.55], [9.07, 9.23, 1.17], [7.9, 0.81, 9.91], [5.83, 0.73, 7.43], [2.18, 6.05, 0.37]], "Hf": [[6.52, 7.52, 1.95], [5.85, 5.75, 10.07], [1.44, 8.71, 10.39], [0.72, 3.28, 0.47], [0.64, 9.93, 2.72], [0.41, 2.81, 3.65], [5.88, 9.62, 10.33], [6.4, 5.74, 5.23]], "La": [[8.37, 1.42, 2.49], [2.51, 0.59, 5.4], [2.73, 6.07, 7.66], [2.94, 1.56, 9.01], [9.39, 6.43, 9.69], [10.64, 6.31, 2.58]], "O": [[6.93, 6.58, 8.54], [8.66, 7.5, 1.25], [7.26, 1.65, 6.68], [2.35, 6.6, 4.92], [0.77, 0.75, 3.84], [7.15, 7.67, 5.51], [5.08, 2.2, 8.22], [9.43, 10.19, 2.6], [6.36, 9.86, 6.6], [3.88, 0.65, 2.76], [4.5, 4.86, 4.01], [2.28, 2.86, 4.34], [4.54, 4.96, 8.86], [5.06, 8.71, 8.64], [4.73, 0.57, 10.7], [2.85, 7.23, 10.05], [10.76, 9.49, 0.69], [0.53, 6.85, 0.34], [5.76, 2.2, 2.67], [6.66, 0.09, 8.92], [5.08, 10.04, 4.27], [0.11, 8.4, 8.82], [0.17, 5.39, 7.99], [4.62, 1.97, 5.21], [7.92, 10.08, 0.09], [9.87, 0.09, 7.95], [7.41, 4.66, 9.99], [5.02, 3.53, 0.85], [5.58, 5.78, 1.29], [0.23, 4.67, 4.84], [0.74, 4.24, 2.28], [9.02, 9.72, 5.57], [5.33, 9.33, 1.46], [7.86, 3.92, 1.71], [6.45, 4.2, 6.68], [2.4, 9.42, 1.52], [6.39, 7.7, 10.71], [10.68, 7.3, 6.12], [9.87, 4.27, 10.74], [9.29, 2.59, 4.44], [2.47, 6.22, 2.07], [7.44, 1.87, 0.39], [0.36, 8.21, 3.66], [8.42, 5.31, 5.77], [2.47, 9.36, 4.14], [6.88, 3.73, 4.28], [7.33, 8.84, 3.18], [4.05, 0.09, 7.32], [7.1, 0.65, 4.3], [6.93, 5.99, 3.28], [8.45, 8.29, 7.76], [3.59, 4.08, 6.62], [9.58, 3.33, 6.95], [2.58, 2.09, 0.7], [8.86, 2.15, 9.29], [0.8, 9.65, 6.14], [2.02, 4.52, 10.42], [4.56, 7.57, 3.2], [2.51, 10.01, 9.28], [10.54, 2.01, 1.81], [0.63, 2.07, 9.59], [2.72, 8.24, 6.92], [5.17, 6.72, 6.56], [1.24, 1.71, 7.13]], "Ta": [[7.94, 3.09, 5.8], [10.12, 9.14, 7.17], [6.2, 4.22, 2.4], [7.32, 9.64, 4.87], [4.33, 1.79, 1.22], [10.41, 1.89, 8.04], [6.48, 7.95, 7.35], [10.24, 5.44, 6.27], [3.92, 9.36, 2.84]]}}, "density": {"method": "The volume that VASP's r²SCAN+rVV10 gave after the learned potential's quench.", "known_error": "It was 4% from the measured density (root mean square) in 45 oxide glasses and dense films.", "g_per_cm3": 6.83}, "thermal_conductivity": {"method": "Calculated by the harmonic theory of Allen and Feldman, in r²SCAN+rVV10 without spin, by our plane-wave PAW DFT code. That relaxed the cell's atoms again at its volume, to 0.003 eV/Å, and found its force constants by perturbation theory, at 500 eV and Γ. They were interpolated to 4×4×4 wavevectors, with the long-ranged forces of the Born charges. A mode's diffusivity sums its couplings to the others by the heat flux, and we gave that sum's delta function a Gaussian's standard deviation of 1.2 meV, which is four spacings of the lower half of the modes. The modes have Bose–Einstein statistics, and the structure is frozen at every temperature. Anharmonicity, the long free paths of sound waves, any electrons' heat and a film's interfaces are left out.", "known_error": "It usually reads low, and it failed its check on films. For about 55 bulk oxide glasses at room temperature, it gave a median 0.8 of the measured value, and 0.65 to 1.1 for eight in ten. About a quarter of those were measured as diffusivities, which we multiplied by our own heat capacities. For 19 oxide and nitride films the median was 0.8 too, but that range was 0.5 to 1.6, and it predicted the changes between one laboratory's films no better than assuming none. In–Zn and In–Ga–Zn oxides read 0.45 to 0.75, and no oxide of Hf or Zr could be checked. Other temperatures are nearly unchecked, and the cold values can be much lower still, as Si₃N₄'s was at 100 K.", "at_300_k_w_per_m_k": 0.788, "along_x_y_and_z_at_300_k_w_per_m_k": [0.754, 0.805, 0.806], "by_temperature_w_per_m_k": {"100 K": 0.38, "150 K": 0.53, "200 K": 0.643, "250 K": 0.727, "300 K": 0.788, "400 K": 0.868, "500 K": 0.913, "600 K": 0.941}}, "dielectric_response": {"method": "Perturbation theory in r²SCAN+rVV10 by our DFT code, on a shifted 2×2×2 mesh, with the ions' part from the harmonic modes at Γ. One soft mode can dominate that part in a cell.", "known_error": "These weren't themselves checked against measurements. In 356 oxide cells both constants were a median 2% above those of a method in VASP, whose static constant erred by about 25% against measured oxides. That one was 1.6 to 1.8 times too high for five of nine films with much La or Zr, and only 0.4 to 0.6 of the four highest measured constants, those of Nb₂O₅, SrTa₂O₆, LaLuO₃ and a bismuth borate.", "electronic_dielectric_constant": 3.94, "static_dielectric_constant": 18.2, "mean_born_charges_e": {"Al": 2.93, "Hf": 4.95, "La": 4.19, "O": -2.32, "Ta": 5.71}}, "notes_on_the_results": {"remarks": ["One melt gave no relaxation. The relaxation stalled."]}, "run_times": ["r²SCAN+rVV10 relaxation, perturbation theory with a field and Allen–Feldman sums in our DFT code (98 atoms): 587 s on 16 vCPUs (AMD EPYC)."]}